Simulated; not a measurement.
{"formula": "Ca2Ni0.5Co0.5WO6", "space_group": "P2_1/c", "property": "random alloy", "of": {"alloy": "Ca2Ni1-xCoxWO6", "x": 0.5}, "method": {"name": "r²SCAN+U (U = 2.3 eV on Co, 2.4 eV on Ni and 3 eV on W) on a special quasirandom cell of 120 atoms, at 0 K and without the entropy of mixing; the gap is HSE06's without spin–orbit coupling, from that cell's highest filled level to its lowest empty one", "program": "The DFT code, and icet 4.0 for the arrangement", "known_error": "In our tests on 44 magnetic insulators of 3d metals, HSE06 missed the measured gap, mostly an edge of absorption, by 0.7 eV on average, and was usually too wide."}, "notes": ["The gap is that of one small arrangement, whose outermost levels may lie on a few atoms, so it can differ in a larger cell.", "In our tests two codes' mixing energies differed by up to 1.3 meV per atom, which here would be 0.05 eV in the interaction parameter.", "r²SCAN+U can choose the wrong magnetic order for an end member, or give one to a crystal that really has none.", "The cell has only 12 shared sites, so it is a rough stand-in for a random alloy.", "The distances are means over each shared site's 6 nearest atoms."], "values": {"band_gap_eV": 3.62, "mixing_energy_meV_per_atom": 0.2, "interaction_parameter_eV_per_shared_site": 0.008, "formation_energy_eV_per_atom": -2.63, "net_spin_moment_μB_per_atom": 0.0, "mean_sizes_of_spin_moments_in_atomic_spheres_μB": {"Co": 2.61, "Ni": 1.71}, "density_g_per_cm3": 6.01, "volume_Å3_per_atom": 11.57, "volume_above_vegards_law_percent": 0.0, "mean_nearest_neighbour_distances_Å": {"Ni–O": 2.08, "Co–O": 2.09}}, "structure": {"cell": {"a": 5.396, "b": 5.572, "c": 9.369, "beta": 124.8}, "sites": [["Ca", "4e", 0.2341, 0.0546, 0.7475], [{"Ni": 0.5, "Co": 0.5}, "2a", 0, 0, 0], ["W", "2d", 0.5, 0, 0.5], ["O", "4e", 0.1681, 0.1933, 0.4555], ["O", "4e", 0.2597, 0.7164, 0.4487], ["O", "4e", 0.3524, 0.0299, 0.2599]], "relaxed_in": "r²SCAN+U", "starting_structure": "one between the relaxed Ca2NiWO6 and Ca2CoWO6, both begun in the structure of Ca2NiWO6, which is a measured one from the Crystallography Open Database"}, "ground_state": {"method": "r²SCAN+U", "program": "dft", "energy_above_hull_meV_per_atom": 0}, "notes_on_the_results": {"notes": ["The cell's spins were started in the antiferromagnetic order that was found for Ca2CoWO6, with its ions' orbitals filled as in the end members. No other start was tried, so a lower state may exist, and a real alloy's spins may be disordered. The mixing energy is taken from each end member's own lowest state, which for Ca2NiWO6 is antiferromagnetic.", "The search for the arrangement kept half of the Co atoms on the sites of each direction of spin, as a random alloy has them on average. The cell is partly ordered, since its pairs' correlations miss a random alloy's by up to 0.67, so its mixing energy may differ from a random alloy's.", "The structure is the supercell's average, in Ca2NiWO6's symmetry, and the atoms lie up to 0.03 Å from its sites. A learned potential took the relaxation's first steps, and DFT finished it.", "The formation energy is relative to fcc Ca, Co's fitted energy, Ni's fitted energy, W's fitted energy and O₂'s fitted energy."]}, "run_times": {"this_property": ["r²SCAN+U single point, 9 runs: from 8 s (20 atoms, 36 k-points, spin-polarised, light settings) to 54 s (20 atoms, 192 k-points, spin-polarised) on 4 vCPUs, summing to 4.2 min.", "r²SCAN+U single point, 8 runs (spin-polarised): from 8 s (20 atoms, 36 k-points, light settings) to 21 min (120 atoms, 36 k-points) on 16 vCPUs, summing to 22 min.", "r²SCAN+U relaxation (20 atoms, 36 k-points, spin-polarised, 5 steps): 29 s on 4 vCPUs (Intel Xeon 6975P-C).", "r²SCAN+U relaxation (120 atoms, 8 k-points, spin-polarised, 5 steps): 13 min on 16 vCPUs (Intel Xeon).", "r²SCAN+U single point with band energies, 5 runs (spin-polarised): from 44 s (40 atoms, 96 k-points, bands at 10 k-points) to 52 min (120 atoms, 36 k-points, bands at 52 k-points) on 16 vCPUs, summing to 1.7 h.", "r²SCAN+U single point with band energies (40 atoms, 18 k-points, bands at 13 k-points, spin-polarised): 58 s on 4 vCPUs (AMD EPYC).", "r²SCAN+U+SOC single point with band energies (40 atoms, 18 k-points, bands at 13 k-points): 5.2 min on 16 vCPUs (AMD EPYC).", "The learned potential PET-OMat, first guess at the structure, which DFT may not use (20 atoms): 9 s on 4 vCPUs (AMD EPYC).", "r²SCAN+U single point, 10 runs: from 8 s (20 atoms, 36 k-points, light settings) to 38 s (40 atoms, 12 k-points, spin-polarised, light settings) on 4 vCPUs (AMD EPYC), summing to 3.5 min.", "r²SCAN+U single point, 10 runs (spin-polarised): from 10 s (20 atoms, 36 k-points, light settings) to 56 s (40 atoms, 96 k-points) on 16 vCPUs (AMD EPYC), summing to 4.1 min.", "r²SCAN+U search for the lowest filling of the orbitals, 2 runs (spin-polarised, light settings): 50 s (40 atoms, 9 k-points) and 4.2 min (20 atoms, 12 k-points) on 4 vCPUs (AMD EPYC).", "r²SCAN+U relaxation (20 atoms, 36 k-points, spin-polarised, 5 steps): 13 s on 16 vCPUs (AMD EPYC).", "r²SCAN+U single point with band energies, 2 runs (40 atoms, 96 k-points, spin-polarised): 58 s (bands at 34 k-points) and 1.7 min (bands at 72 k-points) on 16 vCPUs (AMD EPYC).", "The learned potential PET-OMat, relaxations of the shaken end members, with the choice of their supercell (120 atoms): 52 s on 4 vCPUs (AMD EPYC).", "icet and the learned potential PET-OMat, search for a special quasirandom structure, and its relaxation to start DFT from, 2 runs (120 atoms): 41 to 45 s each on 4 vCPUs (AMD EPYC).", "HSE06 single point with band energies (120 atoms, 4 k-points, bands at 2 k-points, spin-polarised): 13 min on 32 vCPUs (Intel Xeon).", "Together these used 48 vCPU-hours.", "Of these, the runs added for a random alloy's supercell (methods run: r²SCAN+U, a learned potential, HSE06) used 47 vCPU-hours.", "A calculation may also rest on runs that weren't added for it.", "Its runs, timed or not, include those on its pure end members."]}}